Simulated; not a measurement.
{"series": "Y adatoms on faces of Ir", "what_changes": "the face", "about": "These values are gathered from the members' own records, and the series may have further members that aren't given here. A pair of members is compared in the methods that have both. The methods disagree on it if two put it in opposite orders, each by more than any stated margin, and it's otherwise too close to tell if one is within that margin. Signs are counted likewise. A percentage is null where the mean size is within the margin. Agreement between methods doesn't show that they're right.", "quantities": [{"quantity": "barrier for hopping, in the easiest direction, in eV", "methods_and_checks": ["Plane-wave PAW in the DFT code. Sites and paths were searched on a learned potential that was corrected to each member's first method, and were converged in every semilocal one, while any hybrid's values are single points. A barrier for hopping is the highest saddle on the lowest route that was found from the adatom's lowest site to a copy of it, less that site's energy. On flat faces, mostly of metals, r²SCAN+rVV10's barriers have a median error of 26% against 87 measurements, which misses our mark of 20%."], "members": [{"member": "Ir(100)", "r²SCAN+rVV10": 0.704, "PBEsol": 0.713, "RPBE": 0.66}, {"member": "Ir(110)", "note": "Its own record lists a doubt.", "PBEsol": 0.259, "r²SCAN+rVV10": 0.248, "RPBE": 0.239}, {"member": "Ir(111)", "r²SCAN+rVV10": 0.249, "PBEsol": 0.248, "RPBE": 0.231}], "agreement": {"margin": 0.02, "all methods": {"on_each_member's_sign": {"agree": 3, "disagree": 0}, "on_each_pair's_order": {"agree": 2, "disagree": 0, "too_close_to_tell": 1}}, "PBEsol against r²SCAN+rVV10": {"on_each_member's_sign": {"agree": 3, "disagree": 0}, "on_each_pair's_order": {"agree": 2, "disagree": 0, "too_close_to_tell": 1}, "mean_difference": 0.00633, "mean_absolute_difference_as_percent_of_the_mean_size": 1.7, "mean_absolute_difference_in_changes_between_members_as_percent_of_their_mean_size": 2.6}, "RPBE against r²SCAN+rVV10": {"on_each_member's_sign": {"agree": 3, "disagree": 0}, "on_each_pair's_order": {"agree": 2, "disagree": 0, "too_close_to_tell": 1}, "mean_difference": -0.0237, "mean_absolute_difference_as_percent_of_the_mean_size": 5.9, "mean_absolute_difference_in_changes_between_members_as_percent_of_their_mean_size": 7.7}}}, {"quantity": "adsorption energy, in eV", "methods_and_checks": ["Plane-wave PAW in the DFT code. Sites and paths were searched on a learned potential that was corrected to each member's first method, and were converged in every semilocal one, while any hybrid's values are single points. An adsorption energy is from the clean slab and the free atom, and is negative where the atom binds. Against 26 measured adsorption energies of metal atoms, nearly all on metals, r²SCAN+rVV10's median error is 26% (0.53 eV; always guessing the measured median gives 15%), and it binds too strongly in 21. That misses our mark of 10%."], "members": [{"member": "Ir(100)", "r²SCAN+rVV10": -7.852, "PBEsol": -7.851, "RPBE": -6.743}, {"member": "Ir(110)", "note": "Its own record lists a doubt.", "PBEsol": -7.667, "r²SCAN+rVV10": -7.535, "RPBE": -6.515}, {"member": "Ir(111)", "r²SCAN+rVV10": -6.941, "PBEsol": -7.015, "RPBE": -5.966}], "agreement": {"margin": 0.02, "all methods": {"on_each_member's_sign": {"agree": 3, "disagree": 0}, "on_each_pair's_order": {"agree": 3, "disagree": 0}}, "PBEsol against r²SCAN+rVV10": {"on_each_member's_sign": {"agree": 3, "disagree": 0}, "on_each_pair's_order": {"agree": 3, "disagree": 0}, "mean_difference": -0.0683, "mean_absolute_difference_as_percent_of_the_mean_size": 0.9, "mean_absolute_difference_in_changes_between_members_as_percent_of_their_mean_size": 14.6}, "RPBE against r²SCAN+rVV10": {"on_each_member's_sign": {"agree": 3, "disagree": 0}, "on_each_pair's_order": {"agree": 3, "disagree": 0}, "mean_difference": 1.03, "mean_absolute_difference_as_percent_of_the_mean_size": 13.9, "mean_absolute_difference_in_changes_between_members_as_percent_of_their_mean_size": 14.7}}}]}